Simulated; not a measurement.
{"material": "amorphous Si₆₃Ti₂₅B₁₂ oxide", "nominal_atomic_percent": {"B": 4.08, "O": 65.99, "Si": 21.43, "Ti": 8.5}, "how_its_cells_were_made": "The learned potential PET-MAD-S 1.6 cooled 6 melts of about 100 atoms (starting temperature 4200 to 4500 K) at 110 to 120 K/ps, with its pressure corrected to DFT's, to 45% of their starting temperature, and then to 300 K in a few ps. VASP, in r²SCAN+rVV10 without spin, then relaxed each glass's atoms and volume at 0 K. Springs kept the hot anions from pairing. So fast a quench leaves more disorder than a real glass has, and the composition may really crystallise or unmix.", "caution": "Some of these results are doubtful; see the notes after them.", "cell": "Number 5 of 6. One cell's values scatter about the glass's.", "atoms_in_the_cell": {"B": 4, "O": 66, "Si": 21, "Ti": 9}, "structure": {"method": "A learned potential's quench, last relaxed in r²SCAN+rVV10 by our DFT code.", "cubic_cell_side_angstrom": 11.33, "positions_angstrom": {"B": [[1.17, 0.76, 7.31], [3.72, 3.37, 7.05], [7.65, 3.85, 4.37], [4.9, 4.34, 0.04]], "O": [[4.81, 7.41, 8.2], [3.34, 7.79, 10.72], [9.67, 2.25, 1.36], [2.86, 6.49, 6.69], [8.48, 4.03, 11.07], [4.48, 11.29, 5.21], [4.3, 7.94, 1.81], [9.48, 5.5, 9.0], [10.56, 5.51, 0.13], [10.76, 9.8, 8.03], [11.16, 0.93, 6.92], [1.85, 5.79, 0.41], [4.13, 2.68, 5.97], [7.05, 2.69, 8.75], [8.77, 9.8, 4.24], [0.32, 5.98, 4.7], [1.66, 1.53, 8.32], [8.48, 8.67, 1.92], [5.2, 6.69, 4.22], [6.45, 5.31, 8.4], [2.58, 5.7, 9.19], [3.22, 5.4, 2.96], [6.24, 1.37, 6.76], [6.21, 10.12, 6.93], [8.19, 6.59, 10.99], [8.61, 4.46, 3.8], [4.48, 10.04, 0.15], [7.92, 0.26, 8.47], [10.42, 0.85, 9.49], [2.01, 3.22, 1.71], [5.67, 3.69, 10.47], [5.89, 0.42, 10.01], [10.68, 3.36, 8.21], [2.28, 8.54, 8.13], [11.24, 4.28, 2.55], [2.48, 3.97, 7.11], [11.03, 3.06, 4.77], [8.37, 9.24, 10.73], [8.57, 0.08, 6.18], [9.29, 0.91, 3.59], [2.27, 2.9, 4.16], [4.35, 5.52, 11.11], [4.76, 3.73, 1.28], [10.5, 7.96, 3.51], [0.48, 5.67, 7.69], [6.69, 3.27, 4.92], [3.96, 8.86, 6.16], [7.32, 7.78, 8.8], [6.02, 8.0, 11.1], [5.05, 1.11, 1.02], [9.59, 10.93, 1.26], [0.54, 8.47, 5.71], [1.8, 10.99, 6.8], [1.98, 7.78, 3.67], [8.06, 1.49, 10.85], [7.91, 7.34, 4.08], [6.94, 10.67, 0.99], [6.01, 9.07, 4.62], [7.14, 2.7, 1.68], [6.68, 7.04, 6.35], [0.6, 3.2, 10.78], [6.84, 0.5, 4.33], [9.68, 4.95, 6.33], [4.54, 3.53, 8.14], [4.86, 2.37, 3.27], [0.28, 1.05, 2.51]], "Si": [[8.37, 9.91, 0.89], [10.38, 4.89, 7.78], [3.51, 7.83, 7.33], [2.07, 5.43, 7.67], [7.13, 0.1, 7.01], [5.12, 9.9, 5.7], [5.61, 11.18, 0.2], [8.33, 11.33, 4.49], [6.32, 6.87, 7.91], [7.17, 1.29, 9.55], [7.47, 7.91, 10.4], [5.92, 3.86, 8.86], [4.54, 8.42, 0.28], [9.21, 5.41, 10.6], [2.95, 6.22, 10.66], [8.95, 8.42, 3.44], [6.46, 7.51, 4.81], [0.52, 7.55, 4.36], [10.05, 0.87, 2.16], [5.57, 2.38, 1.82], [8.34, 2.68, 0.58]], "Ti": [[10.37, 4.68, 4.61], [0.72, 2.71, 3.23], [0.61, 4.51, 0.78], [3.3, 3.6, 2.89], [3.65, 7.08, 3.26], [0.25, 2.26, 9.29], [1.0, 9.4, 7.16], [5.37, 1.59, 5.13], [9.96, 0.06, 7.94]]}}, "density": {"method": "The volume that VASP's r²SCAN+rVV10 gave after the learned potential's quench.", "known_error": "It was 4% from the measured density (root mean square) in 45 oxide glasses and dense films.", "g_per_cm3": 2.42}, "thermal_conductivity": {"method": "Calculated by the harmonic theory of Allen and Feldman, in r²SCAN+rVV10 without spin, by our plane-wave PAW DFT code. That relaxed the cell's atoms again at its volume, to 0.003 eV/Å, and found its force constants by perturbation theory, at 500 eV and Γ. They were interpolated to 4×4×4 wavevectors, with the long-ranged forces of the Born charges. A mode's diffusivity sums its couplings to the others by the heat flux, and we gave that sum's delta function a Gaussian's standard deviation of 1.5 meV, which is four spacings of the lower half of the modes. The modes have Bose–Einstein statistics, and the structure is frozen at every temperature. Anharmonicity, the long free paths of sound waves, any electrons' heat and a film's interfaces are left out.", "known_error": "It usually reads low, and it failed its check on films. For about 55 bulk oxide glasses at room temperature, it gave a median 0.8 of the measured value, and 0.65 to 1.1 for eight in ten. About a quarter of those were measured as diffusivities, which we multiplied by our own heat capacities. For 19 oxide and nitride films the median was 0.8 too, but that range was 0.5 to 1.6, and it predicted the changes between one laboratory's films no better than assuming none. In–Zn and In–Ga–Zn oxides read 0.45 to 0.75, and no oxide of Hf or Zr could be checked. Other temperatures are nearly unchecked, and the cold values can be much lower still, as Si₃N₄'s was at 100 K.", "at_300_k_w_per_m_k": 0.78, "along_x_y_and_z_at_300_k_w_per_m_k": [0.727, 0.874, 0.74], "by_temperature_w_per_m_k": {"100 K": 0.411, "150 K": 0.555, "200 K": 0.654, "250 K": 0.726, "300 K": 0.78, "400 K": 0.856, "500 K": 0.903, "600 K": 0.934}}, "dielectric_response": {"method": "Perturbation theory in r²SCAN+rVV10 by our DFT code, on a shifted 2×2×2 mesh, with the ions' part from the harmonic modes at Γ. One soft mode can dominate that part in a cell.", "known_error": "These weren't themselves checked against measurements. In 356 oxide cells both constants were a median 2% above those of a method in VASP, whose static constant erred by about 25% against measured oxides. That one was 1.6 to 1.8 times too high for five of nine films with much La or Zr, and only 0.4 to 0.6 of the four highest measured constants, those of Nb₂O₅, SrTa₂O₆, LaLuO₃ and a bismuth borate.", "electronic_dielectric_constant": 2.61, "static_dielectric_constant": 5.58, "mean_born_charges_e": {"B": 2.21, "O": -1.77, "Si": 3.43, "Ti": 4.01}}, "notes_on_the_results": {"caution": ["In this cell, as last relaxed in r²SCAN+rVV10 by our DFT code, boron has only two neighbours within 2 Å at 1 of 4 sites. The learned potential's fast quench often leaves such atoms, which a real glass needn't have. In r²SCAN+rVV10, cells with them typically have a harmonic mode at 1,800 to 2,100 cm⁻¹, which cells without them lack."]}, "run_times": ["r²SCAN+rVV10 relaxation, perturbation theory with a field and Allen–Feldman sums in our DFT code (100 atoms): 499 s on 16 vCPUs (AMD EPYC)."]}